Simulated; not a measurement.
{"formula": "MnV(PO4)2F2", "space_group": "P-1", "property": "band gap and magnetic moments under pressure", "method": {"name": "r²SCAN+U (U = 1.7 eV on Mn and 1 eV on V), from cells of slightly less and more volume with the shape and atoms relaxed, at 0 K", "program": "dft", "known_error": "In our tests of r²SCAN on nine mostly stiff crystals without moments, the gap's dE/d ln V was on average 1.0 eV from the measured one and its dE/dP 7 meV per GPa, though a soft crystal's error per GPa can be many times that, and those tests say nothing of a magnet's slopes."}, "notes": ["The remaining notes are on the crystal's structure and ground state.", "In our tests on oxides, the gap in r²SCAN with a U missed measured ones by 0.5 eV on average, and was about as often too wide as too narrow.", "r²SCAN+U can choose the wrong magnetic order, or give one to a crystal that really has none."], "caution": "Some of these results are doubtful; see the notes after them.", "structure": {"cell": {"a": 5.041, "b": 5.091, "c": 7.235, "alpha": 109.17, "beta": 106.01, "gamma": 93.11}, "sites": [["Mn", "1a", 0, 0, 0], ["V", "1h", 0.5, 0.5, 0.5], ["P", "2i", 0.0772, 0.3747, 0.7471], ["O", "2i", 0.1463, 0.1391, 0.8281], ["O", "2i", 0.156, 0.6645, 0.9146], ["O", "2i", 0.2418, 0.3602, 0.5925], ["O", "2i", 0.2376, 0.6823, 0.3774], ["F", "2i", 0.3843, 0.1936, 0.263]], "relaxed_in": "r²SCAN+U (U = 1.7 eV on Mn and 1 eV on V)", "starting_structure": "a calculated one from the Materials Project"}, "values": {"gap_slope_with_pressure_meV_per_GPa": null, "gap_slope_with_log_volume_eV": null, "least_direct_gap_slope_with_log_volume_eV": null, "log_moment_slope_with_log_volume": 0.09, "hydrostatic_bulk_modulus_GPa": 55.4}, "ground_state": {"method": "r²SCAN+U", "program": "dft", "energy_above_hull_meV_per_atom": 18, "band_gap_eV": 1.5, "magnetic_order": "antiferromagnetic"}, "notes_on_the_results": {"notes": ["With 2% less and more volume (steps of 0.02 in ln V), and the shape and atoms relaxed, in the same magnetic order, the pressure changes by +1.16 and −1.06 GPa, which is a bulk modulus of 55.4 GPa. Each 1% of volume changes a by 0.26%, b by 0.31% and c by 0.32%, and the angles too.", "The r²SCAN+U gap changes by −29 meV when squeezed and by +17 meV when stretched. Those make no single slope. The squeezed side alone gives a dE/d ln V of 1.44 eV and the stretched side 0.87, and neither counts as a result.", "The least direct gap changes by −24 meV when squeezed and by +13 meV when stretched. Those make no single slope. The squeezed side alone gives a dE/d ln V of 1.22 eV and the stretched side 0.67, and neither counts as a result.", "The integral of the spin density's size, which is 0.30 μB per atom, changes by −0.18% when squeezed and by +0.19% when stretched, so d ln m/d ln V is 0.09."]}, "run_times": {"this_property": ["r²SCAN+U relaxation in a fixed cell, 11 runs (28 atoms, 120 k-points, spin-polarised): from 60 s (2 steps) to 2.1 min (7 steps) on 16 vCPUs (AMD EPYC), summing to 18 min.", "r²SCAN+U single point with band energies, 3 runs (28 atoms, 120 k-points, bands at 55 k-points, spin-polarised): 41 to 51 s each on 16 vCPUs (AMD EPYC), summing to 2.2 min.", "Together these used 5.4 vCPU-hours."]}}